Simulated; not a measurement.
{"formula": "CrW2O6", "space_group": "P3", "property": "Bader charges", "method": {"name": "r²SCAN+U (U = 1 eV on Cr and 3 eV on W), with Bader's analysis of the density", "program": "our DFT code", "known_error": "In our tests on over 100 crystals, our DFT code's and VASP's mean charges of an element differed by 0.01 e in the median, and by about 0.3 e at most, in perchlorates, where our DFT code's match a calculation with all the electrons."}, "notes": ["Sites are numbered by element in the order of the structure's list, and are given only where an element's atoms differ by 0.05 e or more.", "A Bader charge is not an oxidation state: in a salt it's usually smaller, and in an alloy it also counts how the atoms share the space.", "Our own script averages the atoms' charges, and gives any maximum of the density on a bond between two like atoms of a non-metal or metalloid to those atoms.", "The values leave out spin–orbit coupling.", "The remaining notes are on the crystal's structure and ground state.", "The gap in r²SCAN+U may be too narrow, but a U on Mo or W can also open a gap in a crystal that is really a metal.", "The magnetic orders were compared without spin–orbit coupling, which is strong on W, and can change which is lowest.", "r²SCAN+U can choose the wrong magnetic order, or give one to a crystal that really has none.", "With a U, an order of the d orbitals can distort a crystal far more than it really does."], "caution": "The crystal's structure or ground state is in some doubt; see the notes after the results.", "values": {"mean_charges_e": {"Cr": 1.87, "W": 2.74, "O": -1.22}, "charges_of_unlike_sites_e": {"W1": 2.59, "W2": 2.89}, "mean_basin_volumes_Å3": {"Cr": 7.6, "W": 10.4, "O": 11.6}}, "structure": {"cell": {"a": 8.665, "c": 4.52}, "sites": [["Cr", "1a", 0, 0, 0], ["Cr", "1b", "1/3", "2/3", 0.0034], ["Cr", "1c", "2/3", "1/3", 0.4957], ["W", "3d", 0.0229, 0.3389, 0.495], ["W", "3d", 0.3546, 0.3304, 0.9927], ["O", "3d", 0.0911, 0.8641, 0.7638], ["O", "3d", 0.11, 0.551, 0.77], ["O", "3d", 0.2061, 0.7621, 0.2341], ["O", "3d", 0.2263, 0.0993, 0.2227], ["O", "3d", 0.4458, 0.2122, 0.7241], ["O", "3d", 0.5499, 0.4415, 0.2587]], "relaxed_in": "r²SCAN+U (U = 1 eV on Cr and 3 eV on W)", "starting_structure": "a calculated one from the Alexandria database"}, "ground_state": {"method": "r²SCAN+U", "program": "our DFT code", "energy_above_hull_meV_per_atom": 40, "magnetic_order": "ferromagnetic", "kind_of_order_is_decided_in_this_method": false}, "notes_on_the_results": {"notes": ["The remaining notes are on the crystal's structure and ground state.", "The crystal's relaxation began in space group P321 with 27 atoms in the primitive cell, and didn't keep that symmetry.", "The magnetic order is undecided, since the lowest states are too close to rank with confidence."]}, "run_times": {"this_property": ["Our DFT code, r²SCAN+U single point with Bader charges (54 atoms, 81 k-points, spin-polarised): 3.1 min on 16 vCPUs (AMD EPYC)."]}}